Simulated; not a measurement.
{"formula": "HfCo4Zn", "space_group": "F-43m", "property": "electric field gradients and quadrupole couplings", "method": {"name": "r²SCAN", "program": "dft", "known_error": "In our tests on 74 crystals, none a known magnet or with a U, 83 quadrupole couplings lay typically 10% from the measured ones, but small ones can be far off, and in four salts with nearly degenerate d orbitals Fe's Mössbauer splittings were mostly 1.6 to 3 times too large."}, "notes": ["The gradients are for atoms at rest. Vzz is the tensor's principal value of largest size. A coupling is the size of eQVzz/h, for the isotope's tabulated quadrupole moment Q (Stone, IAEA, INDC(NDS)-0833, 2021).", "Spin–orbit coupling is left out, which can move the gradients at and beside Hf. In our tests it moved some heavy elements' by next to nothing, and Bi's in Bi₂Se₃ by over half.", "The gradients are those of the magnetic state, whose order, uneven filling of the orbitals or slight distortion can give a site a gradient or an asymmetry that the structure's symmetry forbids. Where it makes a site's atoms differ, the largest is given. An NQR line leaves out the hyperfine field of that order, which would split it.", "The remaining notes are on the crystal's structure and ground state.", "r²SCAN puts the magnetic metals Cr, Fe and Co too low in energy beside many of their compounds, so one that has been made can seem unstable, most of all where that element is among its competing phases.", "r²SCAN can give a metal moments that are too large, or that the real one lacks, and can choose the wrong order."], "values": {"sites": {"Hf": {"Vzz_1e21_V_per_m2": 0.0}, "Co": {"Vzz_1e21_V_per_m2": -4.06, "asymmetry": 0.0, "Vzz_axis": "along ⟨111⟩", "isotope": "59Co", "quadrupole_coupling_size_MHz": 41.2, "highest_NQR_line_MHz": 8.83}, "Zn": {"Vzz_1e21_V_per_m2": 0.0}}}, "structure": {"cell": {"a": 6.747}, "sites": [["Hf", "4a", 0, 0, 0], ["Co", "16e", 0.6253, 0.6253, 0.6253], ["Zn", "4c", 0.25, 0.25, 0.25]], "relaxed_in": "r²SCAN", "starting_structure": "a calculated one from the Open Quantum Materials Database"}, "ground_state": {"method": "r²SCAN", "program": "dft", "energy_above_hull_meV_per_atom": 9, "magnetic_order": "ferromagnetic"}, "notes_on_the_results": {"notes": ["Among the atoms of Co, Vzz lies along 4 different directions.", "By Löwdin's projections, Co's d orbitals hold 7.81 electrons, and dxy + dx²−y² − (dxz + dyz)/2 − dz² is +0.08, with z along the axis of Vzz. These counts move charge from anions to cations, so they compare only between sites with like neighbours, and to about 0.03 electron. A positive imbalance makes Vzz more positive, but uneven p orbitals, which aren't counted, often outweigh it."]}, "run_times": {"this_property": ["r²SCAN single point with electric field gradients, 2 runs (6 atoms, spin-polarised): 77 s (13×13×13 k-mesh) and 2.4 min (17×17×17 k-mesh) on 4 vCPUs (AMD EPYC).", "r²SCAN single point (6 atoms, 11×11×11 k-mesh, spin-polarised): 53 s on 4 vCPUs (AMD EPYC).", "Together these used 18 vCPU-minutes."]}}